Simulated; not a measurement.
{"formula": "Fr2NaInBr6", "space_group": "Fm-3m", "property": "band gap under pressure", "method": {"name": "r²SCAN+rVV10, from cells of slightly less and more volume with the shape and atoms relaxed, at 0 K", "program": "dft", "known_error": "In our tests of r²SCAN on nine mostly stiff crystals without moments, the gap's dE/d ln V was on average 1.0 eV from the measured one and its dE/dP 7 meV per GPa, though a soft crystal's error per GPa can be many times that."}, "notes": ["The slopes leave out spin–orbit coupling, which can change them.", "The remaining notes are on the crystal's structure and ground state.", "Nearly all the compounds of Fr from which the hull is built are copies of like elements' compounds, so a missing competing phase is likelier than usual.", "The gap of a halide in r²SCAN+rVV10 is typically 25 to 35% too narrow, by our tests.", "With spin–orbit coupling a gap in r²SCAN+rVV10 is usually too narrow, so it needn't be nearer the real one than the gap without."], "structure": {"cell": {"a": 11.105}, "sites": [["Fr", "8c", 0.25, 0.25, 0.25], ["Na", "4a", 0, 0, 0], ["In", "4b", 0.5, 0.5, 0.5], ["Br", "24e", 0.2588, 0, 0]], "relaxed_in": "r²SCAN+rVV10", "starting_structure": "a guess, made by putting other elements into another crystal's structure, with its cell estimated from like compounds, by learned potentials and a fit to DFT's volumes"}, "values": {"gap_slope_with_pressure_meV_per_GPa": 57.9, "gap_slope_with_log_volume_eV": -1.25, "least_direct_gap_slope_with_log_volume_eV": -1.25, "hydrostatic_bulk_modulus_GPa": 21.5}, "ground_state": {"method": "r²SCAN+rVV10", "program": "dft", "energy_above_hull_meV_per_atom": 0, "band_gap_eV": 2.45, "band_gap_with_spin_orbit_eV": 2.35, "magnetic_order": "none"}, "notes_on_the_results": {"notes": ["With 2% less and more volume (steps of 0.02 in ln V), and the shape and atoms relaxed, the pressure changes by +0.45 and −0.41 GPa, which is a bulk modulus of 21.5 GPa.", "The r²SCAN+rVV10 gap changes by +25 meV when squeezed and by −24 meV when stretched, so dE/d ln V is −1.25 eV and dE/dP is 57.9 meV per GPa.", "The gap stays direct, so the least direct gap has nearly the same slope."]}, "run_times": {"this_property": ["r²SCAN+rVV10 relaxation in a fixed cell, 3 runs (10 atoms, 5×5×5 k-mesh): from 9 s (1 step) to 32 s (3 steps) on 16 vCPUs (Intel Xeon), summing to 69 s.", "r²SCAN+rVV10 single point with band energies, 3 runs (10 atoms, 3×3×3 k-mesh, bands at 8 k-points): 25 s each on 4 vCPUs (Intel Xeon), summing to 75 s.", "Together these used 23 vCPU-minutes."]}}